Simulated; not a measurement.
{"series": "one dangling bond's passivants (at H176, a dangling bond on O, backed by one Si) in a stack of amorphous SiO₂ on monolayer MoS₂, by the passivant", "what_changes": "the passivant", "about": "These values are gathered from the members' own records, and the series may have further members that aren't given here. A pair of members is compared in the methods that have both. The methods disagree on it if two put it in opposite orders, each by more than any stated margin, and it's otherwise too close to tell if one is within that margin. Signs are counted likewise. A percentage is null where the mean size is within the margin. Agreement between methods doesn't show that they're right.", "quantities": [{"quantity": "the energy that passivation takes up, in eV, with atoms exchanged with their elements and the Fermi level at mid-gap in monolayer MoS₂", "methods_and_checks": ["Plane-wave PAW DFT, with waves that fade out about a cutoff of 510 eV and end at 561, the one k-point (¼, ¼, ¼) and 0.01 eV of Gaussian smearing. The meta-GGA r²SCAN and the screened hybrid HSE06 each relaxed all the atoms, at a fixed lattice. In this stack r²SCAN has rVV10 and HSE06 has D3(BJ), and the others have no dispersion. In the model that corrects for periodic images, the sheet has its bulk crystal's permittivities over one layer's spacing, and a further 0.6 Å of vacuum, with smoothed edges, parts it from the insulator on each side. That width was fitted to the far atoms' potentials in 58 charged states of such stacks with glasses, and in five with h-BN. The learned potential PET-MAD proposed the forms. Each defect is in its lowest held charge, and a group such as OH is whole unless a note says otherwise. A layer's band edges are calculated apart, in the same functional on a k-mesh, and lined up by the potential at its inner atoms. They are the bulk material's, and lack a thin layer's confinement, though a monolayer's are those of the lone sheet. A crystal's have r²SCAN's shift from spin–orbit coupling, which nothing else has, and a glass's lie in the tails of its bands. Against 10 measured activation energies of H₂'s reaction with dangling bonds and of the H's loss, with zero-point terms, HSE06 was 0.35 eV off on average (16% of their size). That missed our marks, but beat predicting no change between like cases. The others' mean misses were: HISS 0.36 eV (17%), r²SCAN 0.39 eV (18%). At the Si and Ge of a channel, its barriers counted from H₂ in the gas were on average 0.33 eV too low (21%), and its energies to free an H atom 0.48 eV too high (18%). Some of the measured barriers count from H₂ dissolved in the oxide, which could move that first error by 0.1 eV (6%) either way. Those are all in Si, SiGe, SiC or SiO₂, and no other material's, passivant's or step's energy was checked. r²SCAN's anharmonic X–H stretches were on average 2.6% from 12 measured ones, some of them on free surfaces. That failed our check, as it did no better between like cases than predicting no change. Against 10 measured levels of dangling bonds at Si and SiC under SiO₂, HSE06 was 0.58 eV off on average (28% of the gap). That failed our check, as it did no better between like cases than predicting no change. On Si its +1/0 levels were on average 0.31 eV too low (28%), and its 0/−1 levels 0.13 eV too high (12%). On SiC those of a C adatom over a second-layer C, which may not be the measured centre, were 2.01 eV too high (62%). Against 46 measured levels of main-group defects in bulk crystals, placed in the middle of such stacks' channels, HSE06 gave a value for 43, and was 0.13 eV off on average (7% of the gap). That missed our marks, but beat predicting no change between like cases. Against 24 measured levels of transition metals placed likewise, HSE06 was 0.18 eV off on average (13% of the gap). That passed our check. Against 9 measured levels in insulators, which are less surely assigned, HSE06 gave a value for 7, and was 0.54 eV off on average (8% of the insulator's calculated gap), mostly too low. That missed our marks, but beat predicting no change between like cases. Against 36 measured valence offsets at insulators, HSE06 was 0.73 eV off on average (36% of their size), mostly too low. That missed our marks, but beat predicting no change between like cases. HSE06's isotropic hyperfine couplings were a median of 22% from 9 measured ones. That missed our marks, but beat predicting no change between like cases. For amorphous SiO₂ on monolayer MoS₂, the HSE06 barrier for holes from MoS₂ into amorphous SiO₂, as a mean over its interfaces, is 1.17 eV (30%) under one laboratory's measurement. "], "members": [{"member": "Cl in place of the O", "note": "At mid-gap HSE06 has the charge −1 when bare, and 0 with the passivant. Bare: In HSE06's charge +1 and 0 the whole sheet has slid along the film, as only so small a cell allows. That is in its energy. ", "HSE06": -0.87, "HISS": -0.73, "r²SCAN": -0.64}, {"member": "F in place of the O", "note": "At mid-gap HSE06 has the charge −1 when bare, and 0 with the passivant. Bare: In HSE06's charge +1 and 0 the whole sheet has slid along the film, as only so small a cell allows. That is in its energy. ", "HSE06": -3.26, "HISS": -3.56, "r²SCAN": -3.13}, {"member": "H", "note": "At mid-gap HSE06 has the charge −1 when bare, and 0 with the passivant. Bare: In HSE06's charge +1 and 0 the whole sheet has slid along the film, as only so small a cell allows. That is in its energy. ", "HSE06": -2.63, "HISS": -2.8, "r²SCAN": -2.39}], "agreement": {"margin": 0.05, "all methods": {"on_each_member's_sign": {"agree": 3, "disagree": 0}, "on_each_pair's_order": {"agree": 3, "disagree": 0}}, "HISS against HSE06": {"on_each_member's_sign": {"agree": 3, "disagree": 0}, "on_each_pair's_order": {"agree": 3, "disagree": 0}, "mean_difference": -0.11, "mean_absolute_difference_as_percent_of_the_mean_size": 9.0, "mean_absolute_difference_in_changes_between_members_as_percent_of_their_mean_size": 18.4}, "r²SCAN against HSE06": {"on_each_member's_sign": {"agree": 3, "disagree": 0}, "on_each_pair's_order": {"agree": 3, "disagree": 0}, "mean_difference": 0.2, "mean_absolute_difference_as_percent_of_the_mean_size": 8.9, "mean_absolute_difference_in_changes_between_members_as_percent_of_their_mean_size": 4.6}}}]}